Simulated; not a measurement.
{"formula": "C28H26Cu2N6S4", "space_group": "P-1", "property": "refractive index and optical absorption", "method": {"name": "r²SCAN+rVV10 by independent particles, moved to HSE06's gap, without excitons, local fields, phonons or spin–orbit coupling", "program": "dft", "known_error": "In our tests on 54 crystals with direct gaps over 1.2 eV, it missed the refractive index measured below the gap by 3% on average, while Abbe numbers were about a quarter too high, and absorption near the edge was often only half the measured."}, "notes": ["The onsets share the error of HSE06's gap. In our tests on 80 compounds of Cu or Ag, HSE06 missed the measured gap by 0.35 eV on average, and was usually too narrow.", "Coordinates of k are in the reciprocal axes of the conventional cell.", "The remaining notes are on the crystal's structure and ground state.", "r²SCAN+rVV10 puts Cu's and Ag's filled d levels too high, so such a compound's gap is typically 0.6 to 1.1 eV too narrow, and can close."], "caution": "Some of these results are doubtful; see the notes after them.", "values": {"refractive_index_at_long_wavelengths": 1.93, "electronic_permittivity": 3.72, "refractive_index_at_589_nm": 2.01, "refractive_index_at_589_nm_by_polarisation": {"at 37° from a": 1.68, "at 48° from b": 1.93, "at 18° from c": 2.36}, "birefringence_at_long_wavelengths": 0.58, "birefringence_at_589_nm": 0.682, "abbe_number": null, "onset_of_direct_absorption_at_1_per_μm_eV": 1.75, "onset_above_band_gap_eV": 0.09, "onset_of_direct_absorption_at_10_per_μm_eV": 3.9, "direct_absorption_at_589_nm_per_μm": 0.25, "efficiency_of_an_ideal_solar_cell_0.5_μm_thick_by_direct_absorption_percent": 15.7}, "structure": {"cell": {"a": 7.885, "b": 8.88, "c": 10.599, "alpha": 102.8, "beta": 95.1, "gamma": 106.43}, "sites": [["N", "2i", 0.0585, 0.3843, 0.0933], ["N", "2i", 0.1446, 0.581, 0.6393], ["N", "2i", 0.2551, 0.1739, 0.2149], ["H", "2i", 0.0109, 0.0581, 0.2611], ["H", "2i", 0.0428, 0.1841, 0.5521], ["H", "2i", 0.1088, 0.9544, 0.0888], ["H", "2i", 0.1089, 0.2646, 0.3487], ["H", "2i", 0.1573, 0.0664, 0.614], ["H", "2i", 0.1836, 0.8542, 0.8665], ["H", "2i", 0.2401, 0.9814, 0.3879], ["H", "2i", 0.3412, 0.1869, 0.4752], ["H", "2i", 0.3218, 0.6235, 0.0578], ["H", "2i", 0.3646, 0.9094, 0.6931], ["H", "2i", 0.3914, 0.5382, 0.828], ["H", "2i", 0.3895, 0.8321, 0.2674], ["H", "2i", 0.4128, 0.3961, 0.3374], ["Cu", "2i", 0.0185, 0.5105, 0.2533], ["C", "2i", 0.067, 0.3464, 0.9811], ["C", "2i", 0.0836, 0.0744, 0.5247], ["C", "2i", 0.1355, 0.1494, 0.3135], ["C", "2i", 0.201, 0.6089, 0.5453], ["C", "2i", 0.2133, 0.0961, 0.4261], ["C", "2i", 0.2202, 0.0637, 0.1004], ["C", "2i", 0.2881, 0.9694, 0.8811], ["C", "2i", 0.3231, 0.0885, 0.0017], ["C", "2i", 0.3899, 0.0001, 0.7858], ["C", "2i", 0.3953, 0.3145, 0.2416], ["C", "2i", 0.4318, 0.7354, 0.0747], ["C", "2i", 0.4655, 0.2376, 0.025], ["C", "2i", 0.4701, 0.8523, 0.1915], ["C", "2i", 0.4991, 0.3489, 0.1491], ["S", "2i", 0.0786, 0.2922, 0.8249], ["S", "2i", 0.2794, 0.6487, 0.4142]], "relaxed_in": "r²SCAN+rVV10", "starting_structure": "a measured one from the Crystallography Open Database"}, "ground_state": {"method": "r²SCAN+rVV10", "program": "dft", "energy_above_hull_meV_per_atom": 202, "magnetic_order": "none"}, "notes_on_the_results": {"notes": ["Every transition is moved up by 1.03 eV, which makes the least direct gap 1.68 eV, as in HSE06. That is also its band gap, to within 0.02 eV.", "The transition across r²SCAN+rVV10's least direct gap, at the zone-boundary point k = (0, 0.5, 0), is forbidden or nearly so: its Kane energy 2|p|²/m is under 0.01 eV. The first transition at that point whose mean Kane energy is 1 eV or more lies 3.02 eV higher.", "Some polarisation reaches 1 per μm at 1.70 eV, and each has done so by 2.36 eV. But they don't all reach it at once until 3.79 eV.", "Up to 9 eV, the mean ε₂, smoothed, has 5 peaks, of which the lowest in energy and the most prominent are 0.27 at 3.0 eV, 7.3 at 5.2 eV, 3.1 at 6.0 eV and 2.5 at 7.6 eV.", "Light of 589 nm lies above the direct gap, so the index there is the real part of a complex one, which we haven't tested and which can change fast with the wavelength. The mean index rises by 0.0747 from 656 to 486 nm, for an Abbe number of 13.6, which doesn't count, since the crystal absorbs at or near those wavelengths.", "Sunlight (AM1.5G) offers 23.4 mA/cm² above the band gap of 1.67 eV, of which a film 500 nm thick on a mirror, with no reflection at its front, absorbs 12.6. With only the radiative loss of a perfect absorber with that gap, a film's efficiency would be 15.7%. That is as uncertain as the absorption near the edge.", "The shift exceeds the gap that it corrects, so the strength of the absorption near the edge is uncertain. Local fields would lower the index and the absorption most for light polarised perpendicular to its chains.", "The remaining notes are on the crystal's structure and ground state.", "Its volume ends 6% smaller than in the measured structure from which it began. The calculation leaves out thermal and zero-point expansion."]}, "run_times": {"this_property": ["HSE06 single point with band energies (66 atoms, 18 k-points, bands at 7 k-points): 60 s on 32 vCPUs (AMD EPYC).", "r²SCAN+rVV10 single point with independent-particle optics, 2 runs (66 atoms, 60 k-points): 70 s (1 k-point for the optics, 80 empty bands) and 49 min (163 empty bands) on 16 vCPUs (AMD EPYC).", "Together these used 14 vCPU-hours."]}}